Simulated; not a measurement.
{"formula": "Y2Pt4Ge3Sb", "space_group": "P-4m2", "property": "electric field gradients and quadrupole couplings", "method": {"name": "r²SCAN", "program": "dft", "known_error": "These runs use's own PAW data, which differ from the ground state's."}, "notes": ["The gradients are for atoms at rest. Vzz is the tensor's principal value of largest size. A coupling is the size of eQVzz/h, for the isotope's tabulated quadrupole moment Q (Stone, IAEA, INDC(NDS)-0833, 2021). A site's number counts its element's sites in the structure's order.", "Spin–orbit coupling is left out, which can move the gradients at and beside Pt and Sb. In our tests it moved some heavy elements' by next to nothing, and Bi's in Bi₂Se₃ by over half."], "caution": "Some of these results are doubtful; see the notes after them.", "values": {"sites": {"Y": {"Vzz_1e21_V_per_m2": 3.01, "asymmetry": 0.12}, "Pt1": {"Vzz_1e21_V_per_m2": -9.77, "asymmetry": 0.0, "Vzz_axis": "along c"}, "Pt2": {"Vzz_1e21_V_per_m2": -10.3, "asymmetry": 0.0, "Vzz_axis": "along c"}, "Pt3": {"Vzz_1e21_V_per_m2": -14.7, "asymmetry": 0.15, "Vzz_axis": "along c (towards a neighbouring Ge)"}, "Ge1": {"Vzz_1e21_V_per_m2": -6.89, "asymmetry": 0.0, "isotope": "73Ge", "quadrupole_coupling_size_MHz": 32.7, "highest_NQR_line_MHz": 5.45}, "Ge2": {"Vzz_1e21_V_per_m2": -3.8, "asymmetry": 0.06, "isotope": "73Ge", "quadrupole_coupling_size_MHz": 18.0, "highest_NQR_line_MHz": 3.0}, "Sb": {"Vzz_1e21_V_per_m2": -10.4, "asymmetry": 0.0, "isotope": "121Sb", "quadrupole_coupling_size_MHz": 136, "highest_NQR_line_MHz": 40.8}}}, "structure": {"cell": {"a": 4.181, "c": 11.008}, "sites": [["Y", "2g", 0, 0.5, 0.2273], ["Pt", "1a", 0, 0, 0], ["Pt", "1b", 0.5, 0.5, 0], ["Pt", "2g", 0, 0.5, 0.6504], ["Ge", "1c", 0.5, 0.5, 0.5], ["Ge", "2g", 0, 0.5, 0.8685], ["Sb", "1d", 0, 0, 0.5]], "relaxed_in": "r²SCAN", "starting_structure": "a calculated one from the Alexandria database"}, "ground_state": {"method": "r²SCAN", "program": "dft", "energy_above_hull_meV_per_atom": 101, "magnetic_order": "none"}, "notes_on_the_results": {"notes": ["By Löwdin's projections in the DFT code, Pt1's d orbitals hold 8.99 electrons, and dxy + dx²−y² − (dxz + dyz)/2 − dz² is 0.00, with z along the axis of Vzz; Pt2's d orbitals hold 8.99 electrons, and dxy + dx²−y² − (dxz + dyz)/2 − dz² is 0.00, with z along the axis of Vzz; Pt3's d orbitals hold 9.05 electrons, and dxy + dx²−y² − (dxz + dyz)/2 − dz² is +0.05, with z along the axis of Vzz. These counts move charge from anions to cations, so they compare only between sites with like neighbours, and to about 0.03 electron. A positive imbalance makes Vzz more positive, but uneven p orbitals, which aren't counted, often outweigh it.", "The gradient at Pt1, Pt2 and Pt3 is what is left of large parts that cancel.", "At Y, Ge1, Ge2 and Sb, a coarser mesh of k-points may change the gradient by up to a quarter, or by 0.04 × 10²¹ V/m² where it is small.", "We haven't compared a gradient at Pt1, Pt2 and Pt3 with measurement, so the known error doesn't cover it."]}, "run_times": {"this_property": ["r²SCAN single point with electric field gradients (10 atoms, 1,960 k-points): 2.8 min on 4 vCPUs (Intel Xeon).", "r²SCAN single point with electric field gradients on a coarser k-mesh as a check (10 atoms, 968 k-points): 77 s on 4 vCPUs (Intel Xeon).", "r²SCAN single point (10 atoms, 432 k-points): 35 s on 4 vCPUs (AMD EPYC).", "Together these used 19 vCPU-minutes."]}}